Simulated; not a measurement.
{"formula": "SrSF", "space_group": "Cmce", "property": "point defect", "of": {"defect": "interstitial H"}, "method": {"name": "r²SCAN supercell at one k-point, searched from several starting structures in PBEsol, corrected for its size, and set against HSE06's band edges", "program": "VASP 6.6.1, with our DFT code for the band edges and the permittivity, and pydefect 0.10.1 for the correction", "known_error": "Hydrogen's levels were 0.07 eV from measured ones on average in eight semiconductors, and localised holes were up to 0.8 eV too deep; formation energies were 0.5 eV off for Schottky and Frenkel pairs, nearly all in halides, and a like calculation of neutral oxygen vacancies was 0.8 eV off."}, "notes": ["Charges from +1 to −1 were calculated, in a supercell of 72 atoms whose images lie 12.1 Å apart. There, at one mean-value k-point, away from Γ, VASP relaxed twelve defect structures with PBEsol, and then, with r²SCAN, the best at each charge that the defect held. A relaxation stops, often at its first step in the second functional, once it is predicted to gain under 4 meV more in the first or 8 meV in the second, and that gain is counted. One that runs out of steps may have up to 50 meV left. The size correction (after Kumagai and Oba) uses a static permittivity of 8.3 to 8.6 by axis.", "The remaining notes are on the crystal's structure and ground state.", "The gap in r²SCAN is typically 20 to 30% too narrow, by our tests."], "caution": "Some of these results are doubtful; see the notes after them.", "values": {"host_band_gap_eV": 2.72, "stable_charges": [1, 0, -1], "transition_levels": [{"charges": "+1/0", "above_valence_band_eV": null, "below_conduction_band_eV": null}, {"charges": "0/-1", "above_valence_band_eV": 0.7, "below_conduction_band_eV": 2.03, "kind": "hole localised at the defect"}], "formation_energy_with_fermi_level_at_valence_band_top_eV": {"+1": 1.47, "0": 1.77, "-1": 2.46}, "formation_energy_with_fermi_level_in_mid_gap_eV": 1.1, "growth_for_these_energies": {"favours_the_defect": "most", "chemical_potentials_from_elements_at_0_K_eV": {"H": -0.71}, "in_equilibrium_with": ["H₂ gas at 1000 K and 1 bar"]}, "unpaired_electrons": {"+1": 0, "0": 1, "-1": 0}, "capture_of_a_carrier": {"charge_before": 0, "captures": "electron", "zero_phonon_line_eV": 2.03, "relaxation_energy_eV": 0.55, "mean_phonon_energy_meV": 33, "huang_rhys_factor": 16.5, "classical_barrier_to_nonradiative_capture_eV": 0.98, "emission_peak_if_radiative_eV": 1.48, "emission_width_at_300_K_eV": 0.42}}, "structure": {"cell": {"a": 13.201, "b": 6.047, "c": 6.042}, "sites": [["Sr", "8d", 0.1489, 0, 0], ["S", "8f", 0, 0.1234, 0.3766], ["F", "8e", 0.25, 0.2573, 0.25]], "relaxed_in": "r²SCAN", "starting_structure": "a calculated one from the Alexandria database"}, "ground_state": {"method": "r²SCAN", "program": "our DFT code", "energy_above_hull_meV_per_atom": 13, "magnetic_order": "none"}, "notes_on_the_results": {"notes": ["Aligned by the mean electrostatic potential, HSE06's valence-band top lies 0.39 eV below r²SCAN's, and its conduction-band bottom 0.31 eV above r²SCAN's, whose gap is 2.02 eV with the supercell's settings. Unless it is said below, a deep level stays put while those edges move, so its depth changes by that edge's shift.", "The level (+1/0) isn't settled, since if the localised hole comes out too deep, it comes out too near the valence band. The crossing (+1/−1) doesn't depend on that, and lies 0.50 eV above the valence-band top. At the level (0/−1) the hole is localised on and around one S (one with 1 H and 4 Sr neighbours). Its energy is taken from the orbital that it empties, in the distorted cell with that orbital filled, since r²SCAN would spread it out, and moves with the valence-band top from r²SCAN to HSE06.", "At a charge of +1, it has 1 S at 1.35 Å. At a charge of −1, it has 2 S at 1.55 Å. At a charge of 0 the defect has the localised hole. 40% of its orbital is on one S, with 43% in all on two more S nearby. The first S's bond to H, of 1.55 Å, shortens by 0.02 Å, and its 4 bonds to Sr, of 2.93 Å, lengthen by between 0.05 and 0.08 Å. Farther out, two S at 3.16 to 6.16 Å move most, by 0.11 to 0.15 Å inwards.", "At a charge of 0 the defect can capture an electron from the conduction-band bottom, which frees 2.03 eV. The atoms then move, by 2.4 amu^½ Å in mass-weighted distance, and give 0.55 eV to phonons, so the emission peaks at 1.48 eV. Of that relaxation, 0.25 eV is the correction for the cell's size, mostly for the ions' polarisation beyond it. The motion and its forces are only those within the cell. By the forces that set off that motion, the phonons' mean energy is 33 meV, and so the Huang–Rhys factor is 17. That makes the band 0.32 eV wide at half its height in the cold, and 0.42 eV at 300 K. The two states' parabolas cross 0.98 eV up, which is the classical barrier to capture without light. Any error in HSE06's gap passes into these energies. Stiff modes rule the phonons' mean energy, so the Huang–Rhys factor is a lower bound. The electron is taken from its band's edge, though by this method it first traps itself in this crystal, by 1.19 eV, which would lower the zero-phonon line by as much. In our tests in GaN, this method's emission peaks were 0.15 to 0.9 eV too low.", "In r²SCAN the lowest state at a charge of −1 came from the proton's own structure, and lies 0.43 eV below the best from the other starting structures.", "These numbers aren't settled, and are only for information. Counted from the valence-band top, the runs put the level (+1/0) at 0.30 eV.", "H₂ is taken as no richer than at 1000 K and 1 bar, and all else is at 0 K. Steam and hydrogen's other gaseous compounds are counted only as solids at 0 K, so in a crystal that hydrogen reduces easily the true formation energy is higher. With the Fermi level less than 0.26 eV below the conduction-band bottom its energy is below zero, so it would form until it had pushed the Fermi level back.", "The charge 0 is stable by only 0.20 eV, which is within this method's error, so it may not be stable at all. Only its likeliest places were calculated, so a lower one may have been missed. Only the nearest neighbours are listed, so longer bonds may be left out. HSE06 often makes so wide a gap too narrow, by a few tenths of an eV or, in the widest, by over 2 eV, so levels may lie further from one edge or both than is given, and one just inside the true gap may be missed. The edges' error also passes into the formation energies of charged states, and of those with a shallow or localised carrier."]}, "run_times": {"this_property": ["Our DFT code, r²SCAN single point (12 atoms, 36 k-points): 10 s on 4 vCPUs (Intel Xeon Platinum 8259CL).", "Our DFT code, HSE06 single point with band energies (12 atoms, 36 k-points, bands at 3 k-points): 50 s on 16 vCPUs (AMD EPYC).", "Our DFT code, r²SCAN single point with band energies (12 atoms, 90 k-points, bands at 4 k-points): 10 s on 4 vCPUs (AMD EPYC).", "Our DFT code, r²SCAN DFPT Γ-point phonons, permittivity and Born charges with their ground state (12 atoms, 64 k-points, further k-points of its own for the field's response): 41 s on 16 vCPUs (AMD EPYC).", "pydefect, finite-size charge corrections, 25 runs: 2 to 4 s each on 4 vCPUs, summing to 61 s.", "Its runs, timed or not, include those on the perfect crystal, and any on an element, but not those behind its hull of competing phases."]}}